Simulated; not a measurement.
{"formula": "CoBPO4(OH)2", "space_group": "P3_121", "property": "band gap and magnetic moments under pressure", "method": {"name": "r²SCAN+U (U = 2.3 eV on Co), from cells of slightly less and more volume with the shape and atoms relaxed, at 0 K", "program": "dft", "known_error": "In our tests of r²SCAN on nine mostly stiff crystals without moments, the gap's dE/d ln V was on average 1.0 eV from the measured one and its dE/dP 7 meV per GPa, though a soft crystal's error per GPa can be many times that, and those tests say nothing of a magnet's slopes."}, "notes": ["The remaining notes are on the crystal's structure and ground state.", "In our tests on oxides, the gap in r²SCAN with a U missed measured ones by 0.5 eV on average, and was about as often too wide as too narrow.", "r²SCAN+U can choose the wrong magnetic order, or give one to a crystal that really has none."], "caution": "Some of these results are doubtful; see the notes after them.", "values": {"gap_slope_with_pressure_meV_per_GPa": null, "gap_slope_with_log_volume_eV": null, "least_direct_gap_slope_with_log_volume_eV": null, "log_moment_slope_with_log_volume": -0.01, "hydrostatic_bulk_modulus_GPa": 101}, "structure": {"cell": {"a": 7.467, "c": 12.713}, "sites": [["Co", "3a", 0.1346, 0, "1/3"], ["Co", "3b", 0.2387, 0, "5/6"], ["H", "6c", 0.1073, 0.6437, 0.333], ["H", "6c", 0.27, 0.5669, 0.0776], ["B", "6c", 0.2586, 0.5675, 0.5421], ["P", "6c", 0.0691, 0.3202, 0.9046], ["O", "6c", 0.0247, 0.2158, 0.3302], ["O", "6c", 0.0765, 0.4732, 0.4716], ["O", "6c", 0.0901, 0.8823, 0.4865], ["O", "6c", 0.1682, 0.7554, 0.2826], ["O", "6c", 0.2142, 0.5514, 0.1483], ["O", "6c", 0.2468, 0.7295, 0.607]], "relaxed_in": "r²SCAN+U (U = 2.3 eV on Co)", "starting_structure": "a measured one from the Crystallography Open Database"}, "ground_state": {"method": "r²SCAN+U", "program": "dft", "energy_above_hull_meV_per_atom": 0, "band_gap_eV": 3.97, "magnetic_order": "ferromagnetic", "kind_of_order_is_decided_in_this_method": false}, "notes_on_the_results": {"notes": ["With 2% less and more volume (steps of 0.02 in ln V), and the shape and atoms relaxed, in the same magnetic order, the pressure changes by +2.11 and −1.93 GPa, which is a bulk modulus of 101 GPa. Each 1% of volume changes a by 0.38% and c by 0.24%.", "The r²SCAN+U gap changes by −19 meV when squeezed and by +6 meV when stretched. Those make no single slope. The squeezed side alone gives a dE/d ln V of 0.97 eV and the stretched side 0.32, and neither counts as a result.", "The least direct gap changes by −20 meV when squeezed and by +7 meV when stretched. Those make no single slope. The squeezed side alone gives a dE/d ln V of 0.98 eV and the stretched side 0.33, and neither counts as a result.", "The integral of the spin density's size, which is 0.28 μB per atom, changes by +0.01% when squeezed and by −0.02% when stretched, so d ln m/d ln V is −0.01. The net moment doesn't change.", "The remaining notes are on the crystal's structure and ground state.", "The magnetic order is undecided, since the lowest states are too close to rank with confidence."]}, "run_times": {"this_property": ["r²SCAN+U relaxation in a fixed cell, 5 runs (66 atoms, 75 k-points, spin-polarised): from 66 s (2 steps) to 6.0 min (6 steps) on 16 vCPUs, summing to 12 min.", "r²SCAN+U single point with band energies, 3 runs (66 atoms, 75 k-points, bands at 17 k-points, spin-polarised): 69 to 74 s each on 16 vCPUs, summing to 3.6 min.", "Together these used 4.2 vCPU-hours."]}}